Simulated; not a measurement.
{"formula": "TaAlGe", "space_group": "F222", "property": "plasma frequency and Fermi velocity", "method": {"name": "r²SCAN", "program": "The DFT code and BoltzTraP2 26.3.1", "known_error": "In our tests on 28 metals, its plasma frequencies missed the measured ones by 13% in the median and were mostly too high, most of all in the magnets Fe and FeSn, at 1.7 and 2.6 times the measured."}, "notes": ["BoltzTraP2 interpolated the bands from 343 irreducible k-points. The sums over the Fermi surface are at 300 K, without spin–orbit coupling. The plasma frequency is Drude's, unscreened. All electrons are taken to have one mean free path λ, which isn't calculated. Correlations that make electrons heavier are left out."], "caution": "The crystal's structure or ground state is in some doubt; see the notes after the results.", "values": {"plasma_frequency_eV": 4.55, "rms_fermi_velocity_1e5_m_per_s": 6.45, "resistivity_times_mean_free_path_1e-16_ohm_m2": 16.3, "lowest_plasma_frequency_eV": 4.45, "highest_plasma_frequency_eV": 4.71, "resistivity_times_mean_free_path_along_best_axis_1e-16_ohm_m2": 15.8, "resistivity_times_mean_free_path_along_worst_axis_1e-16_ohm_m2": 17.2}, "structure": {"cell": {"a": 5.045, "b": 8.575, "c": 8.94}, "sites": [["Ta", "4a", 0, 0, 0], ["Ta", "4c", 0.25, 0.25, 0.25], ["Al", "8i", 0.25, 0.5838, 0.25], ["Ge", "8f", 0, 0.3364, 0]], "relaxed_in": "r²SCAN", "starting_structure": "a calculated one from the Alexandria database"}, "ground_state": {"method": "r²SCAN", "program": "dft", "energy_above_hull_meV_per_atom": 49, "magnetic_order": "none"}, "notes_on_the_results": {"notes": ["The plasma frequency is 4.71 eV along b, 4.47 along c and 4.45 along a, with a root mean square of 4.55. On their own k-mesh, these sums have 0.31 states per eV and atom at the Fermi level.", "The resistivity times λ is 15.8 × 10⁻¹⁶ Ω m² along a, 16.1 along b and 17.2 along c, with a harmonic mean of 16.3.", "The remaining notes are on the crystal's structure and ground state.", "Another structure of this formula, one from OQMD in space group Fdd2, lies 32 meV per atom below the crystal."]}, "run_times": {"this_property": ["r²SCAN single point with band energies (6 atoms, 8×8×8 k-mesh, bands at 136 k-points): 20 s on 4 vCPUs (AMD EPYC).", "r²SCAN single point with band energies, 2 runs (6 atoms, 8×8×8 k-mesh): 8 s (bands at 343 k-points) and 9 s (bands at 320 k-points) on 16 vCPUs (AMD EPYC).", "BoltzTraP2, band interpolation and Boltzmann transport, 2 runs (6 atoms, 4 bands): 9 s (343 irreducible k-points) and 13 s (136 irreducible k-points) on 4 vCPUs (AMD EPYC).", "Together these used 7.3 vCPU-minutes."]}}